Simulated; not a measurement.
{"formula": "PuNi2", "space_group": "Fd-3m", "property": "a calculation that gave no result", "of": {"calculation": "a slab", "settings": {"faces": 3, "most_electrons": 2100, "hybrid_electrons": 1200, "states": true, "thickness": 12, "hybrid": false}, "face": "(1 0 0)", "cut": "2 of 3"}, "method": {"name": "a slab, for the crystal as relaxed in r²SCAN", "program": "dft"}, "notes": ["The remaining notes are on the crystal's structure and ground state.", "A partly filled 5f shell has several states in r²SCAN, and a calculation can end in one that is up to 0.1 eV per atom above the lowest, with another gap and another ranking of the magnetic orders. In our tests, r²SCAN's volumes for metals with moments on plutonium ran from 6% too small to 10% too large.", "The ground state's moments on plutonium are the spins alone, without the orbital moments that spin–orbit coupling brings. The real moments on plutonium, and their order, may be quite different, and in many such metals they vanish.", "DFT can miss strong correlation in the 5f bands of plutonium, so the real states at the Fermi level may be quite different.", "r²SCAN can give a metal moments that are too large, or that the real one lacks, and can choose the wrong order."], "caution": "The crystal's structure or ground state is in some doubt; see the notes after the results.", "structure": {"origin_choice": 2, "cell": {"a": 7.092}, "sites": [["Pu", "8a", 0.125, 0.125, 0.125], ["Ni", "16d", 0.5, 0.5, 0.5]], "relaxed_in": "r²SCAN", "starting_structure": "a measured one from the Crystallography Open Database"}, "ground_state": {"method": "r²SCAN", "program": "dft", "energy_above_hull_meV_per_atom": 0, "magnetic_order": "antiferromagnetic"}, "notes_on_the_results": {"notes": ["The slab of (1 0 0) gave no values. A run needed more time or memory than it was given.", "The remaining notes are on the crystal's structure and ground state.", "Learned potentials relaxed some other structures of this formula and put them higher, and DFT didn't calculate them, so one may still be lower.", "Relaxing the crystal in its magnetic order failed or led to another order, so its structure is not its own minimum.", "Spin–orbit coupling takes the ground state's density of states at the Fermi level from 0.51 to 0.80 per eV per atom. So large a change may come from a sharp peak, and is then unreliable."]}, "run_times": {"this_calculation": ["The learned potential PET-OMat, first guess at the structure, which DFT may not use (12 atoms): 15 s on 4 vCPUs (Intel Xeon).", "The learned potential PET-OMat, screening and relaxations of candidate slabs, 3 runs (at most 96 atoms): from 51 s (1 face) to 2.4 min (7 faces) on 16 vCPUs (AMD EPYC), summing to 4.5 min.", "r²SCAN relaxation in a fixed cell, with its SCF unconverged, 9 runs (spin-polarised, cell with vacuum): from 34 min (36 atoms, 40 k-points) to 3.5 h (60 atoms, 20 k-points) on 16 vCPUs (AMD EPYC), summing to 15 h.", "r²SCAN relaxation in a fixed cell, out of memory, 4 runs (spin-polarised, cell with vacuum): from 5 s (48 atoms, 36 k-points) to 15 s (60 atoms, 20 k-points) on 32 vCPUs (AMD EPYC), summing to 33 s.", "r²SCAN relaxation in a fixed cell, unfinished (36 atoms, 40 k-points, spin-polarised, cell with vacuum): 5.0 h on 32 vCPUs (AMD EPYC).", "r²SCAN relaxation in a fixed cell, 2 runs (spin-polarised, cell with vacuum): 26 min (24 atoms, 64 k-points, 5 steps) and 3.4 h (48 atoms, 32 k-points, 7 steps) on 16 vCPUs (AMD EPYC).", "r²SCAN single point, 2 runs (24 atoms, spin-polarised): 11 min (660 k-points) and 13 min (121 k-points, cell with vacuum) on 16 vCPUs (AMD EPYC).", "r²SCAN single point, 2 runs (spin-polarised): 4.3 min (12 atoms, 1,210 k-points) and 50 min (48 atoms, 66 k-points, cell with vacuum) on 32 vCPUs (AMD EPYC).", "r²SCAN single point, with its SCF unconverged, 2 runs (spin-polarised): 3.9 min (12 atoms, 1,210 k-points) and 20 min (24 atoms, 660 k-points) on 16 vCPUs (AMD EPYC).", "r²SCAN single point, out of memory (24 atoms, 660 k-points, spin-polarised): 5 s on 32 vCPUs (AMD EPYC).", "Together these used 498 vCPU-hours."]}}